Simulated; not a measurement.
{"formula": "Ag3Sb", "space_group": "Pmm2", "property": "Mössbauer parameters", "of": {"nucleus": "121Sb"}, "method": {"name": "r²SCAN", "program": "dft", "known_error": "In our tests its isomer shifts missed 16 measured ones by 0.5 mm/s on average, and its quadrupole couplings missed 83 measured ones of various elements, three of them Sb's, by 10% in the median."}, "notes": ["The parameters are for atoms at rest. Velocities are for the γ ray of 37.13 keV. The coupling is eQVzz, for the ground level's tabulated quadrupole moment Q of −543 mb (Stone, IAEA, INDC(NDS)-0833, 2021).", "The isomer shift is against InSb, from the density at the nucleus by a straight line that is fitted to the measured shifts of 16 sites. In our tests that line put InSb itself at +0.47 mm/s, and not at zero. How well it ranks similar crystals hasn't been tested.", "Spin–orbit coupling is left out, which can move the gradients at and beside Sb. In our tests it moved some heavy elements' by next to nothing, and Bi's in Bi₂Se₃ by over half.", "The remaining notes are on the crystal's structure and ground state.", "A real form can lie above another if it is made at high pressure or temperature. DFT can also misrank two forms, as r²SCAN puts rutile above anatase, and hcp Co above bcc."], "values": {"sites": {"Sb": {"isomer_shift_mm_per_s": -2.56, "quadrupole_coupling_mm_per_s": -5.07, "Vzz_1e21_V_per_m2": 11.6, "asymmetry": 0.78, "Vzz_axis": "along a (towards a neighbouring Sb)"}}}, "structure": {"cell": {"a": 3.261, "b": 4.681, "c": 5.165}, "sites": [["Ag", "1a", 0, 0, 0], ["Ag", "1b", 0, 0.5, 0.329], ["Ag", "1c", 0.5, 0, 0.4712], ["Sb", "1d", 0.5, 0.5, 0.82]], "relaxed_in": "r²SCAN", "starting_structure": "a calculated one from the Materials Project"}, "ground_state": {"method": "r²SCAN", "program": "dft", "energy_above_hull_meV_per_atom": 115, "magnetic_order": "none"}, "notes_on_the_results": {"notes": ["By Löwdin's projections, Sb's valence shell holds 1.85 s and 3.71 p electrons, of which the p orbital along the axis of Vzz holds 1.08 electrons, and the two across it 1.32 each on average. These counts move charge from anions to cations, so they compare only between sites with like neighbours, and to about 0.03 electron. In our tests such counts followed large changes of a gradient, but not always those of about 10%. In a few test crystals an s electron was worth about −19 mm/s of shift, and a p electron +1.", "The remaining notes are on the crystal's structure and ground state.", "Another structure of this formula, a measured one (COD 1510041) in space group Pmmn, lies 70 meV per atom below the crystal."]}, "run_times": {"this_property": ["r²SCAN single point with electric field gradients, 2 runs (4 atoms): 13 s (4,992 k-points) and 30 s (12,240 k-points) on 16 vCPUs (AMD EPYC).", "r²SCAN single point (4 atoms, 2,520 k-points): 50 s on 4 vCPUs (AMD EPYC).", "Together these used 15 vCPU-minutes."]}}